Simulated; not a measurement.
{"formula": "WRu3", "space_group": "Pmmn", "property": "surface energy and work function", "of": {"face": "(0 1 0)", "termination": "half a plane of Ru, with WRu at 1.37 Å beneath it as cut"}, "method": {"name": "r²SCAN on a slab", "program": "dft", "known_error": "In our r²SCAN tests, work functions were 0.2 eV too low on average and up to 0.7 (37 faces of 16 crystals), and five elements' mean surface energies within 21% of measurement; compounds' are untested."}, "notes": ["The surface stress is rough: in our test on one face of a metal, it went from 0.8 to 1.9 N/m with the mesh and the thickness.", "The cut leaves half of one plane on each side, and a face that ends in a whole plane can have very different values.", "The cut breaks 29.2 Ru–Ru (2.68 to 2.74 Å) and 29.2 W–Ru (2.69 to 2.75 Å) bonds per nm², for the two new faces together.", "The slab is bare and stoichiometric. A learned potential (PET-OMat) chose its cut and starting positions, from which r²SCAN relaxed it. A reconstruction may have been missed, and no other thickness was tried.", "The values leave out spin–orbit coupling."], "caution": "The crystal's structure or ground state is in some doubt; see the notes after the results.", "values": {"surface_energy_J_per_m2": 3.3, "work_function_eV": 4.38, "tensile_surface_stress_averaged_over_directions_N_per_m": 2.1, "outer_atoms_move_out_from_slab_middle_A": {"Ru": -0.12}}, "structure": {"origin_choice": 2, "cell": {"a": 4.334, "b": 5.476, "c": 4.739}, "sites": [["W", "2a", 0.25, 0.25, 0.1626], ["Ru", "2b", 0.25, 0.75, 0.1683], ["Ru", "4e", 0.25, 0.0001, 0.6669]], "relaxed_in": "r²SCAN", "starting_structure": "a calculated one from the Alexandria database", "slab": {"atoms": 48, "thickness_A": 16.4, "surface_cell": {"a": 4.33, "b": 9.48, "gamma": 90.0}}}, "ground_state": {"method": "r²SCAN", "program": "dft", "energy_above_hull_meV_per_atom": 16, "magnetic_order": "none"}, "notes_on_the_results": {"notes": ["Another cut of this face gives 3.32 J/m², as the mean of its two sides.", "The remaining notes are on the crystal's structure and ground state.", "The crystal lies 16 meV per atom above another structure of this formula, one from the Materials Project in space group P6_3/mmc."]}, "run_times": {"this_property": ["The learned potential PET-OMat, first guess at the structure, which DFT may not use (8 atoms): 6 s on 4 vCPUs (AMD EPYC).", "The learned potential PET-OMat, screening and relaxations of candidate slabs, 3 runs (at most 112 atoms): from 26 s (1 face) to 1.7 min (12 faces) on 16 vCPUs, summing to 2.7 min.", "r²SCAN relaxation in a fixed cell, 4 runs (cell with vacuum): from 37 s (24 atoms, 63 k-points, 5 steps) to 1.8 min (48 atoms, 36 k-points, 7 steps) on 16 vCPUs (Intel Xeon), summing to 3.8 min.", "r²SCAN single point, 8 runs: from 11 s (8 atoms, 1,800 k-points) to 86 s (24 atoms, 156 k-points, cell with vacuum) on 16 vCPUs (Intel Xeon), summing to 4.6 min.", "Together these used 3.0 vCPU-hours.", "These runs were for 4 cuts of its faces together."]}}